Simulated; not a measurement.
{"formula": "Li6CuB4O10", "space_group": "P-1", "property": "electric field gradients and quadrupole couplings", "method": {"name": "r²SCAN+U (U = 3 eV on Cu)", "program": "dft", "known_error": "In our tests on 74 crystals, none a known magnet or with a U, 83 quadrupole couplings lay typically 10% from the measured ones, but small ones can be far off, and in four salts with nearly degenerate d orbitals Fe's Mössbauer splittings were mostly 1.6 to 3 times too large."}, "notes": ["The gradients are for atoms at rest. Vzz is the tensor's principal value of largest size. A coupling is the size of eQVzz/h, for the isotope's tabulated quadrupole moment Q (Stone, IAEA, INDC(NDS)-0833, 2021). A site's number counts its element's sites in the structure's order.", "The gradients are those of the magnetic state, whose order, uneven filling of the orbitals or slight distortion can give a site a gradient or an asymmetry that the structure's symmetry forbids. Where it makes a site's atoms differ, the largest is given. An NQR line leaves out the hyperfine field of that order, which would split it.", "The remaining notes are on the crystal's structure and ground state.", "In our tests on ten oxides and oxychlorides of divalent Cu, the gap in r²SCAN with a U missed measured ones by 0.4 eV on average, and was from 1.0 too narrow to 0.4 too wide.", "r²SCAN+U can choose the wrong magnetic order, or give one to a crystal that really has none."], "caution": "Some of these results are doubtful; see the notes after them.", "values": {"sites": {"Li1": {"Vzz_1e21_V_per_m2": -0.145, "asymmetry": 0.96, "isotope": "7Li", "quadrupole_coupling_size_MHz": 0.14, "highest_NQR_line_MHz": 0.08}, "Li2": {"Vzz_1e21_V_per_m2": 0.167, "asymmetry": 0.76, "isotope": "7Li", "quadrupole_coupling_size_MHz": 0.161, "highest_NQR_line_MHz": 0.088}, "Li3": {"Vzz_1e21_V_per_m2": -0.2, "asymmetry": 0.44, "isotope": "7Li", "quadrupole_coupling_size_MHz": 0.195, "highest_NQR_line_MHz": 0.101}, "Cu": {"Vzz_1e21_V_per_m2": -11.5, "asymmetry": 0.03, "Vzz_axis": "at 89° to its shortest bond (to O)", "isotope": "63Cu", "quadrupole_coupling_size_MHz": 61.0, "highest_NQR_line_MHz": 30.5}, "B1": {"Vzz_1e21_V_per_m2": 2.65, "asymmetry": 0.4, "isotope": "11B", "quadrupole_coupling_size_MHz": 2.6, "highest_NQR_line_MHz": 1.33}, "B2": {"Vzz_1e21_V_per_m2": 2.57, "asymmetry": 0.62, "isotope": "11B", "quadrupole_coupling_size_MHz": 2.52, "highest_NQR_line_MHz": 1.34}, "O1": {"Vzz_1e21_V_per_m2": 5.13, "asymmetry": 0.75, "isotope": "17O", "quadrupole_coupling_size_MHz": 3.18, "highest_NQR_line_MHz": 0.876}, "O2": {"Vzz_1e21_V_per_m2": -6.41, "asymmetry": 0.67, "isotope": "17O", "quadrupole_coupling_size_MHz": 3.97, "highest_NQR_line_MHz": 1.11}, "O3": {"Vzz_1e21_V_per_m2": 8.08, "asymmetry": 0.55, "isotope": "17O", "quadrupole_coupling_size_MHz": 5.0, "highest_NQR_line_MHz": 1.43}, "O4": {"Vzz_1e21_V_per_m2": 5.51, "asymmetry": 0.89, "isotope": "17O", "quadrupole_coupling_size_MHz": 3.41, "highest_NQR_line_MHz": 0.919}, "O5": {"Vzz_1e21_V_per_m2": -5.77, "asymmetry": 0.84, "isotope": "17O", "quadrupole_coupling_size_MHz": 3.57, "highest_NQR_line_MHz": 0.969}}}, "structure": {"cell": {"a": 3.283, "b": 6.672, "c": 9.247, "alpha": 78.71, "beta": 90.09, "gamma": 86.66}, "sites": [["Li", "2i", 0.0281, 0.4792, 0.3554], ["Li", "2i", 0.4334, 0.7905, 0.5311], ["Li", "2i", 0.4811, 0.6531, 0.1252], ["Cu", "1a", 0, 0, 0], ["B", "2i", 0.1254, 0.1491, 0.6849], ["B", "2i", 0.3827, 0.7791, 0.7888], ["O", "2i", 0.0282, 0.2024, 0.8156], ["O", "2i", 0.0548, 0.2808, 0.5544], ["O", "2i", 0.3259, 0.9599, 0.6758], ["O", "2i", 0.3412, 0.7895, 0.9314], ["O", "2i", 0.4725, 0.6078, 0.733]], "relaxed_in": "r²SCAN+U (U = 3 eV on Cu)", "starting_structure": "a calculated one from the Materials Project"}, "ground_state": {"method": "r²SCAN+U", "program": "dft", "energy_above_hull_meV_per_atom": 6, "magnetic_order": "ferromagnetic", "kind_of_order_is_decided_in_this_method": false}, "notes_on_the_results": {"notes": ["By Löwdin's projections, Cu's d orbitals hold 9.27 electrons, and dxy + dx²−y² − (dxz + dyz)/2 − dz² is −0.65, with z along the axis of Vzz. These counts move charge from anions to cations, so they compare only between sites with like neighbours, and to about 0.03 electron. A positive imbalance makes Vzz more positive, but uneven p orbitals, which aren't counted, often outweigh it.", "Where the asymmetry is near 1, Vzz's sign and axis say little.", "The remaining notes are on the crystal's structure and ground state.", "The magnetic order is undecided, since the lowest states are too close to rank with confidence.", "The gap depends on the order: in r²SCAN+U and on the same k-points, another state, with opposed spins and no net moment, has a gap that is 0.06 eV wider.", "The electrons with a U may settle in several states, and this is the lowest that a search found in this cell."]}, "run_times": {"this_property": ["r²SCAN+U single point with electric field gradients (21 atoms, 240 k-points, spin-polarised): 36 s on 16 vCPUs (AMD EPYC).", "r²SCAN+U single point (21 atoms, 240 k-points, spin-polarised): 45 s on 16 vCPUs (AMD EPYC).", "Together these used 22 vCPU-minutes."]}}